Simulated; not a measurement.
{"formula": "Pb2OSe", "space_group": "Pnma", "property": "orbital make-up of the electronic states", "method": {"name": "r²SCAN, with Löwdin's projections of the states", "program": "our DFT code", "known_error": "In our tests on 61 crystals, our DFT code and VASP agreed within 0.05 eV on a centre and 1 point on a share nine times in ten, but another choice of orbitals often changes a share by 10 to 60% of itself, and typically moves a centre by 0.1 eV, or by 0.3 for an early metal's d and 0.7 for a metal's p."}, "notes": ["Our DFT code projects the states on free atoms' orbitals, made orthogonal by Löwdin's method, and our own script averages over energy, so counts and shares are approximate.", "A shell's centre is the mean energy of the middle 80% of its filled states, over all its element's atoms, and its marks are the means around their 10% and 90% points. Its count includes its share of the bonds, so a formally empty shell has one too.", "What a shell has below the lowest energy that is counted, as in the 2s bands of N, O and F, is left out, so its count can be short.", "Energies are from the valence-band top, and states are counted down to −12 eV, or −17 for Pb 6s. A shell may have gaps between its marks, so its centre is a mean and needn't be a level. Weight in a distant band can pull a mark far out, and the centre too.", "The shares of the highest filled and the lowest empty state are means over any states that are degenerate with them. Those within 0.3 eV can differ, since a flatter band nearby can outweigh that state.", "The rest of the states lies in shells that aren't named, such as most elements' outer s, or in no orbital, as between the atoms.", "These states are calculated without spin–orbit coupling, which would split Pb 6p and Se 4p.", "The remaining notes are on the crystal's structure and ground state.", "With spin–orbit coupling a gap in r²SCAN is usually too narrow, so it needn't be nearer the real one than the gap without."], "caution": "The crystal's structure or ground state is in some doubt; see the notes after the results.", "structure": {"cell": {"a": 7.763, "b": 3.925, "c": 13.321}, "sites": [["Pb", "4c", 0.0912, 0.25, 0.2348], ["Pb", "4c", 0.243, 0.25, 0.9563], ["O", "4c", 0.3033, 0.25, 0.3644], ["Se", "4c", 0.0735, 0.25, 0.6385]], "relaxed_in": "r²SCAN", "starting_structure": "a calculated one from the Open Quantum Materials Database"}, "values": {"filled_shells": {"Pb 6s": {"electrons_per_atom": 1.8, "centre_eV": -6.77, "lower_mark_eV": -8.3, "upper_mark_eV": -1.1}, "Pb 6p": {"electrons_per_atom": 1.2, "centre_eV": -2.51, "lower_mark_eV": -4.3, "upper_mark_eV": -0.8}, "O 2p": {"electrons_per_atom": 4.9, "centre_eV": -2.31, "lower_mark_eV": -5.3, "upper_mark_eV": -0.7}, "Se 4p": {"electrons_per_atom": 4.5, "centre_eV": -1.84, "lower_mark_eV": -5.0, "upper_mark_eV": -0.6}}, "shares_within_0.3_eV_of_the_valence_band_top_percent": {"Se 4p": 37, "O 2p": 32, "Pb 6s": 17, "Pb 6p": 11, "the rest": 2}, "shares_within_0.3_eV_of_the_conduction_band_bottom_percent": {"Pb 6p": 72, "Se 4p": 9, "O 2p": 5, "Pb 6s": 3, "the rest": 11}, "shares_of_the_highest_filled_state_percent": {"O 2p": 35, "Se 4p": 30, "Pb 6s": 22, "Pb 6p": 11, "the rest": 1}, "shares_of_the_lowest_empty_state_percent": {"Pb 6p": 75, "Pb 6s": 5, "Se 4p": 3, "O 2p": 1, "the rest": 16}}, "ground_state": {"method": "r²SCAN", "program": "our DFT code", "energy_above_hull_meV_per_atom": 119, "magnetic_order": "none"}, "notes_on_the_results": {"notes": ["The remaining notes are on the crystal's structure and ground state.", "Another structure of this formula, one from Alexandria in space group P2_1/m, lies 60 meV per atom below the crystal.", "Spin–orbit coupling narrows the gap in r²SCAN little, if at all. In our tests on such compounds of Pb, Bi or Po, that gap was typically 20 to 30% narrower than HSE06's, which may itself be too wide."]}, "run_times": {"this_property": ["Our DFT code, r²SCAN single point with density of states (16 atoms, 84 k-points, 490-point k-mesh for the density of states): 48 s on 16 vCPUs (Intel Xeon)."]}}